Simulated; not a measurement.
{"formula": "BiIn3Te6", "space_group": "P2_1/m", "property": "point defect", "of": {"defect": "interstitial Te"}, "method": {"name": "r²SCAN+rVV10 supercell at one k-point, searched from several starting structures in PBEsol, corrected for its size, and set against HSE06's band edges", "program": "VASP 6.6.1, with our DFT code for the band edges and the permittivity, and pydefect 0.10.1 for the correction", "known_error": "This sort of defect wasn't checked systematically, but donors' levels deeper than 0.1 eV were 0.4 eV from measured ones on average, and anion vacancies' 0.6 eV; formation energies were 0.5 eV off for Schottky and Frenkel pairs, nearly all in halides, and a like calculation of neutral oxygen vacancies was 0.8 eV off; those tests had no host whose gap r²SCAN closes."}, "notes": ["Charges from 0 to −2 were calculated, in a supercell of 60 atoms whose images lie 12.5 Å apart. There, at one mean-value k-point, away from Γ, VASP relaxed nine defect structures with PBEsol, and then, with r²SCAN+rVV10, the best at each charge that the defect held. A relaxation stops, often at its first step in the second functional, once it is predicted to gain under 4 meV more in the first or 8 meV in the second, and that gain is counted. One that runs out of steps may have up to 50 meV left. The size correction (after Kumagai and Oba) uses a static permittivity of 19 to 107 by axis, from our DFT code's perturbation theory with r²SCAN. That functional gives this crystal a direct gap of only 0.51 eV, so the permittivity is a rough one, from a coarse k-mesh that avoids the points of high symmetry.", "Only its likeliest places were calculated, so a lower one may have been missed. Only the nearest neighbours are listed, so longer bonds may be left out.", "The remaining notes are on the crystal's structure and ground state.", "Without spin–orbit coupling, the gap in r²SCAN+rVV10 of a compound of Pb, Bi or Po can be far wider than the real one, as it is in PbTe and Bi₂Te₃."], "caution": "Some of these results are doubtful; see the notes after them.", "values": {"host_band_gap_eV": 0.24, "stable_charges": [0], "further_charges_may_be_stable": true, "transition_levels": [], "formation_energy_with_fermi_level_at_valence_band_top_eV": {"0": 0.65, "-2": 1.56}, "formation_energy_with_fermi_level_in_mid_gap_eV": 0.65, "growth_for_these_energies": {"favours_the_defect": "most", "chemical_potentials_from_elements_at_0_K_eV": {"Te": -0.01}, "in_equilibrium_with": ["the phases into which the crystal would decompose, in its place", "solid In₂Te₃ from our own calculations", "solid In₂Te₅ from the Materials Project"]}, "opposite_growth": {"chemical_potentials_from_elements_at_0_K_eV": {"Te": -0.28}, "in_equilibrium_with": ["the phases into which the crystal would decompose, in its place", "solid In₂Te₃ from our own calculations", "solid In₇Te₁₀ from the Materials Project"], "adds_to_formation_energy_eV": 0.26}}, "structure": {"cell": {"a": 12.458, "b": 4.265, "c": 13.889, "beta": 116.92}, "sites": [["Bi", "2e", 0.2268, 0.25, 0.2398], ["In", "2e", 0.2086, 0.25, 0.9373], ["In", "2e", 0.4576, 0.25, 0.6641], ["In", "2e", 0.8454, 0.25, 0.3108], ["Te", "2e", 0.0066, 0.25, 0.7225], ["Te", "2e", 0.2067, 0.25, 0.5665], ["Te", "2e", 0.4352, 0.25, 0.1875], ["Te", "2e", 0.6366, 0.25, 0.5903], ["Te", "2e", 0.6503, 0.25, 0.1016], ["Te", "2e", 0.8723, 0.25, 0.961]], "relaxed_in": "r²SCAN+rVV10", "starting_structure": "a calculated one from the Alexandria database"}, "ground_state": {"method": "r²SCAN+rVV10", "program": "our DFT code", "energy_above_hull_meV_per_atom": 69, "magnetic_order": "none"}, "notes_on_the_results": {"notes": ["Aligned by the mean electrostatic potential, HSE06's valence-band top lies 0.12 eV below r²SCAN+rVV10's, and its conduction-band bottom 0.07 eV above r²SCAN+rVV10's, whose gap is 0.05 eV with the supercell's settings. Spin–orbit coupling is left out, and may narrow that gap by up to about 1 eV. Unless it is said below, a deep level stays put while those edges move, so its depth changes by that edge's shift.", "The defect is neutral at every Fermi level, with no level in the gap. No negative state was found to be stable in the gap (though the crossing (0/−2) lies only 0.21 eV inside the conduction band).", "At a charge of 0, it has 2 In at 2.83 Å and 2 Te at 2.92 to 2.98 Å, and 2 Te atoms have moved 0.9 to 1.1 Å away from it.", "At a charge of −2 it or the atoms near it can rearrange, but the best such structure that was found misses being stable by 0.43 eV where it comes nearest: it has 1 In at 2.75 Å and 2 Te at 2.93 Å, and 3 Te atoms have moved 0.7 to 0.9 Å away from it.", "These energies put the crystal 69 meV per atom above its competing phases of other formulas, so it is taken as level with them, which narrows the chemical potentials' range or fixes them. From its element at 0 K, whatever else that would form, it costs 0.01 eV less.", "At a charge of 0 and −2 at least one starting structure didn't settle, or rearranged the whole cell, and is left out. No run was made at a positive charge, since the search stops where PBEsol shows no level of the defect's own for more holes, so such a state isn't ruled out.", "No growth is in equilibrium with so unstable a crystal. Its own atoms' chemical potentials are on average 0.07 eV higher than those that are used, and one element's may be many times that, which would shift the formation energies, but not the levels.", "The remaining notes are on the crystal's structure and ground state.", "Spin–orbit coupling takes the ground state's density of states at the Fermi level from 0.00 to 0.02 per eV per atom."]}, "run_times": {"this_property": ["Our DFT code, r²SCAN single point (20 atoms, 18 k-points): 22 s on 4 vCPUs (AMD EPYC).", "Our DFT code, r²SCAN single point (20 atoms, 70 k-points): 16 s on 16 vCPUs (AMD EPYC).", "Our DFT code, r²SCAN single point with band energies, 4 runs (20 atoms, 40 k-points): from 16 s (bands at 15 k-points) to 37 s (bands at 83 k-points) on 16 vCPUs (AMD EPYC), summing to 91 s.", "Our DFT code, HSE06 single point with band energies, 5 runs (20 atoms, 18 k-points): from 5.8 min (bands at 10 k-points) to 11 min (bands at 6 k-points) on 32 vCPUs, summing to 41 min.", "Our DFT code, r²SCAN single point with band energies (20 atoms, 48 k-points, bands at 4 k-points): 16 s on 16 vCPUs (AMD EPYC).", "Our DFT code, r²SCAN DFPT permittivity and Born charges with their ground state (20 atoms, 15 k-points): 6.9 min on 16 vCPUs (AMD EPYC).", "Our DFT code, r²SCAN DFPT Γ-point phonons with their ground state (20 atoms, 15 k-points): 40 min on 16 vCPUs (AMD EPYC).", "pydefect, finite-size charge corrections, 5 runs: 2 to 4 s each on 4 vCPUs (AMD EPYC), summing to 15 s.", "Its runs, timed or not, include those on the perfect crystal, and any on an element, but not those behind its hull of competing phases."]}}